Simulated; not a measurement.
{"formula": "Hf6MoAl", "space_group": "I4/mmm", "property": "plasma frequency and Fermi velocity", "method": {"name": "r²SCAN", "program": "The DFT code and BoltzTraP2 26.3.1", "known_error": "In our tests on 28 metals, its plasma frequencies missed the measured ones by 13% in the median and were mostly too high, most of all in the magnets Fe and FeSn, at 1.7 and 2.6 times the measured."}, "notes": ["BoltzTraP2 interpolated the bands from 759 irreducible k-points. The sums over the Fermi surface are at 300 K, without spin–orbit coupling. The plasma frequency is Drude's, unscreened. All electrons are taken to have one mean free path λ, which isn't calculated. Correlations that make electrons heavier are left out."], "structure": {"cell": {"a": 4.57, "c": 15.609}, "sites": [["Hf", "4e", 0, 0, 0.2495], ["Hf", "8g", 0, 0.5, 0.1128], ["Mo", "2a", 0, 0, 0], ["Al", "2b", 0, 0, 0.5]], "relaxed_in": "r²SCAN", "starting_structure": "a calculated one from the Alexandria database"}, "values": {"plasma_frequency_eV": 2.89, "rms_fermi_velocity_1e5_m_per_s": 2.95, "resistivity_times_mean_free_path_1e-16_ohm_m2": 19.1, "lowest_plasma_frequency_eV": 2.49, "highest_plasma_frequency_eV": 3.08, "resistivity_times_mean_free_path_along_best_axis_1e-16_ohm_m2": 16.9, "resistivity_times_mean_free_path_along_worst_axis_1e-16_ohm_m2": 25.8}, "ground_state": {"method": "r²SCAN", "program": "dft", "energy_above_hull_meV_per_atom": 47, "magnetic_order": "none"}, "notes_on_the_results": {"notes": ["The plasma frequency is 3.08 eV in the ab plane and 2.49 along c, with a root mean square of 2.89. On their own k-mesh, these sums have 0.75 states per eV and atom at the Fermi level.", "The resistivity times λ is 16.9 × 10⁻¹⁶ Ω m² in the ab plane and 25.8 along c, with a harmonic mean of 19.1."]}, "run_times": {"this_property": ["r²SCAN single point with band energies, 2 runs (8 atoms, 288 k-points): 17 s (bands at 60 k-points) and 24 s (bands at 117 k-points) on 4 vCPUs (AMD EPYC).", "r²SCAN single point with band energies, 5 runs (8 atoms, 288 k-points): from 9 s (bands at 302 k-points) to 18 s (bands at 320 k-points) on 16 vCPUs (AMD EPYC), summing to 74 s.", "BoltzTraP2, band interpolation and Boltzmann transport, 4 runs (8 atoms): from 3 s (8 bands, 302 irreducible k-points) to 7 s (9 bands, 759 irreducible k-points) on 4 vCPUs (AMD EPYC), summing to 18 s.", "Together these used 24 vCPU-minutes."]}}